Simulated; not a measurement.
{"formula": "MgMn2AlGe2", "space_group": "P4mm", "property": "magnetic ground state among collinear orders", "method": {"name": "r²SCAN", "program": "dft", "known_error": "On metals of V to Ni other than oxides and halides in our tests, it told rightly whether a magnet has a net moment or is an antiferromagnet in 82 of 96, made strong magnets' net moments 14% too large on average, and gave moments to 13 of 22 that have no magnetic order. Its competing phases and elements may have used any of our builds. Put on one zero, their energies agreed within 0.13 meV per atom in nine of ten, but about one magnetic run in fifty ended in another state."}, "notes": ["The moments are spins alone, and a site's is that within a sphere whose radius is about 0.4 of its atom's shortest bond.", "Plain r²SCAN's moments in the antiferromagnetic metals that we tested were about right where the measured ones are large, but 1 to 2 μB too high where those are about 2 μB or less. Plain r²SCAN also gives moments, small or large, to many metals that have no magnetic order.", "r²SCAN's large moments on Mn made several metals' volumes over 5% too large in our tests."], "caution": "Some of these results are doubtful; see the notes after them.", "values": {"magnetic_order": "antiferromagnetic", "kind_of_order_is_decided_in_this_method": true, "net_moment_μB_per_formula_unit": 0.0, "site_moments_μB": {"Mn": [3.46, -3.46]}, "list_of_orders": [{"order": "the ground state's order (spins opposed in all of the Mn–Mn pairs at 2.84 Å, none at 4.02 Å and none at 6.18 Å)", "energy_meV_per_magnetic_atom": -26}, {"order": "parallel spins", "energy_meV_per_magnetic_atom": 0}, {"order": "spins opposed in all of the Mn–Mn pairs at 2.84 Å, none at 4.02 Å and all at 6.18 Å", "energy_meV_per_magnetic_atom": 5.2}, {"order": "spins opposed in none of the Mn–Mn pairs at 2.84 Å, none at 4.02 Å and all at 6.18 Å", "energy_meV_per_magnetic_atom": 11.9}]}, "structure": {"cell": {"a": 3.994, "c": 6.269}, "sites": [["Mg", "1a", 0, 0, 0], ["Mn", "2c", 0.5, 0, 0.3301], ["Al", "1b", 0.5, 0.5, 0.6461], ["Ge", "1a", 0, 0, 0.5843], ["Ge", "1b", 0.5, 0.5, 0.0661]], "relaxed_in": "r²SCAN", "starting_structure": "a calculated one from the Open Quantum Materials Database"}, "ground_state": {"method": "r²SCAN", "program": "dft", "energy_above_hull_meV_per_atom": 59}, "notes_on_the_results": {"notes": ["By their coarse meshes of k-points, the list's energies can be several meV off.", "Spins are opposed in all of the Mn–Mn pairs at 2.82 Å and in none at 3.99 Å. The spins form alternating (100) layers, 2.0 Å apart.", "This is the lowest state found from eight collinear starts. The list's distances and energies, per Mn, are from rougher runs with fewer k-points, on the structure relaxed from parallel spins. With the two compared states relaxed and with the full k-points, this state lies 33 meV per Mn below parallel spins. The list leaves out further states, from +12.6 up."]}}